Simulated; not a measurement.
{"formula": "Na2Sb5O3(SCN)2F9", "space_group": "P-1", "property": "Mössbauer parameters", "of": {"nucleus": "121Sb"}, "method": {"name": "r²SCAN+rVV10", "program": "dft", "known_error": "In our tests its isomer shifts missed 16 measured ones by 0.5 mm/s on average, and its quadrupole couplings missed 83 measured ones of various elements, three of them Sb's, by 10% in the median."}, "notes": ["The parameters are for atoms at rest. Velocities are for the γ ray of 37.13 keV. The coupling is eQVzz, for the ground level's tabulated quadrupole moment Q of −543 mb (Stone, IAEA, INDC(NDS)-0833, 2021). A site's number counts its element's sites in the structure's order.", "The isomer shift is against InSb, from the density at the nucleus by a straight line that is fitted to the measured shifts of 16 sites. In our tests that line put InSb itself at +0.47 mm/s, and not at zero. How well it ranks similar crystals hasn't been tested.", "Spin–orbit coupling is left out, which can move the gradients at and beside Sb. In our tests it moved some heavy elements' by next to nothing, and Bi's in Bi₂Se₃ by over half.", "The remaining notes are on the crystal's structure and ground state.", "The gap in r²SCAN+rVV10 is typically 20 to 30% too narrow, by our tests."], "values": {"sites": {"Sb1": {"isomer_shift_mm_per_s": -5.78, "quadrupole_coupling_mm_per_s": 16.04, "Vzz_1e21_V_per_m2": -36.6, "asymmetry": 0.19, "Vzz_axis": "at 58° to its shortest bond (to F)"}, "Sb2": {"isomer_shift_mm_per_s": -5.4, "quadrupole_coupling_mm_per_s": 17.36, "Vzz_1e21_V_per_m2": -39.6, "asymmetry": 0.12, "Vzz_axis": "at 29° to its shortest bond (to O)"}, "Sb3": {"isomer_shift_mm_per_s": -5.65, "quadrupole_coupling_mm_per_s": 15.89, "Vzz_1e21_V_per_m2": -36.3, "asymmetry": 0.2, "Vzz_axis": "at 60° to its shortest bond (to F)"}, "Sb4": {"isomer_shift_mm_per_s": -6.73, "quadrupole_coupling_mm_per_s": 13.63, "Vzz_1e21_V_per_m2": -31.1, "asymmetry": 0.42, "Vzz_axis": "at 34° to its shortest bond (to F)"}, "Sb5": {"isomer_shift_mm_per_s": -4.66, "quadrupole_coupling_mm_per_s": 16.83, "Vzz_1e21_V_per_m2": -38.4, "asymmetry": 0.06, "Vzz_axis": "at 57° to its shortest bond (to F)"}}, "mean_isomer_shift_mm_per_s": -5.65}, "structure": {"cell": {"a": 6.926, "b": 9.351, "c": 13.028, "alpha": 74.77, "beta": 79.04, "gamma": 82.22}, "sites": [["Na", "2i", 0.1129, 0.2783, 0.0329], ["Na", "2i", 0.3287, 0.8536, 0.0777], ["Sb", "2i", 0.0339, 0.4325, 0.7655], ["Sb", "2i", 0.2273, 0.0785, 0.2945], ["Sb", "2i", 0.295, 0.0458, 0.7733], ["Sb", "2i", 0.4446, 0.6419, 0.882], ["Sb", "2i", 0.4528, 0.6566, 0.3576], ["C", "2i", 0.0426, 0.286, 0.5458], ["C", "2i", 0.2618, 0.7361, 0.6243], ["O", "2i", 0.2732, 0.2998, 0.7311], ["O", "2i", 0.4419, 0.8779, 0.3052], ["O", "2i", 0.5056, 0.8598, 0.7728], ["N", "2i", 0.0994, 0.7282, 0.3868], ["N", "2i", 0.2661, 0.6069, 0.6669], ["S", "2i", 0.2631, 0.9104, 0.566], ["S", "2i", 0.2452, 0.3019, 0.46], ["F", "2i", 0.0275, 0.7594, 0.1196], ["F", "2i", 0.1298, 0.4766, 0.8858], ["F", "2i", 0.1494, 0.2889, 0.205], ["F", "2i", 0.1809, 0.0298, 0.162], ["F", "2i", 0.1983, 0.7801, 0.9029], ["F", "2i", 0.3059, 0.5367, 0.0344], ["F", "2i", 0.3633, 0.0523, 0.913], ["F", "2i", 0.3832, 0.6435, 0.222], ["F", "2i", 0.4473, 0.2642, 0.0246]], "relaxed_in": "r²SCAN+rVV10", "starting_structure": "a calculated one from the Materials Project"}, "ground_state": {"method": "r²SCAN+rVV10", "program": "dft", "energy_above_hull_meV_per_atom": 78, "magnetic_order": "none"}, "notes_on_the_results": {"notes": ["By Löwdin's projections, Sb1's valence shell holds 1.75 s and 1.65 p electrons, of which the p orbital along the axis of Vzz holds 0.74 electrons, and the two across it 0.46 each on average; Sb2's valence shell holds 1.75 s and 1.71 p electrons, of which the p orbital along the axis of Vzz holds 0.78 electrons, and the two across it 0.47 each on average; Sb5's valence shell holds 1.73 s and 1.78 p electrons, of which the p orbital along the axis of Vzz holds 0.79 electrons, and the two across it 0.49 each on average. These counts move charge from anions to cations, so they compare only between sites with like neighbours, and to about 0.03 electron. In our tests such counts followed large changes of a gradient, but not always those of about 10%. In a few test crystals an s electron was worth about −19 mm/s of shift, and a p electron +1."]}, "run_times": {"this_property": ["r²SCAN+rVV10 single point with electric field gradients (50 atoms, 60 k-points): 39 s on 16 vCPUs (AMD EPYC).", "r²SCAN+rVV10 single point (50 atoms, 60 k-points): 50 s on 16 vCPUs (AMD EPYC).", "Together these used 24 vCPU-minutes."]}}